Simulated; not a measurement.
{"formula": "Ra4Cu2O4IBr", "space_group": "P2/m", "property": "orbital make-up of the electronic states", "method": {"name": "r²SCAN+rVV10, with Löwdin's projections of the states", "program": "our DFT code", "known_error": "In our tests on 61 crystals, our DFT code and VASP agreed within 0.05 eV on a centre and 1 point on a share nine times in ten, but another choice of orbitals often changes a share by 10 to 60% of itself, and typically moves a centre by 0.1 eV, or by 0.3 for an early metal's d and 0.7 for a metal's p."}, "notes": ["Our DFT code projects the states on free atoms' orbitals, made orthogonal by Löwdin's method, and our own script averages over energy, so counts and shares are approximate.", "A shell's centre is the mean energy of the middle 80% of its filled states, over all its element's atoms, and its marks are the means around their 10% and 90% points. Its count includes its share of the bonds, so a formally empty shell has one too.", "What a shell has below the lowest energy that is counted, as in the 2s bands of N, O and F, is left out, so its count can be short.", "Energies are from the valence-band top, and states are counted down to −12 eV. A shell may have gaps between its marks, so its centre is a mean and needn't be a level. Weight in a distant band can pull a mark far out, and the centre too.", "The shares of the highest filled and the lowest empty state are means over any states that are degenerate with them. Those within 0.3 eV can differ, since a flatter band nearby can outweigh that state.", "The rest of the states lies in shells that aren't named, such as most elements' outer s, or in no orbital, as between the atoms. At the lowest empty state it is so large that the named shells are a poor description. Most metals' empty p shells aren't projected on, so their neighbours' counts and shares take in part of that weight.", "The empty d shell of Ra is projected on for the shares, and not for the counts.", "The d shell of Ra is wide enough to take in part of the neighbours' states, so its weight in the filled states can be too high.", "These states are calculated without spin–orbit coupling, which would split Br 4p and I 5p.", "The remaining notes are on the crystal's structure and ground state.", "Nearly all the compounds of Ra from which the hull is built are copies of like elements' compounds, so a missing competing phase is likelier than usual.", "r²SCAN binds monovalent Cu in oxides too weakly against divalent Cu and the metal, by about 0.1 eV for each Cu atom in our test against measurement. So it makes Cu₂O unstable against CuO and Cu, though the real one is stable. r²SCAN binds monovalent Cu in halides too weakly against divalent Cu and the metal, by 0.3 to 0.5 eV for each Cu atom in our tests against measurement. So it makes the real CuCl, CuBr and CuI unstable, and halides with less Cu too stable.", "r²SCAN+rVV10 puts Cu's and Ag's filled d levels too high, so such a compound's gap is typically 0.8 to 1.5 eV too narrow, and can close."], "values": {"filled_shells": {"Cu 3d": {"electrons_per_atom": 9.5, "centre_eV": -1.5, "lower_mark_eV": -3.4, "upper_mark_eV": -0.2}, "O 2p": {"electrons_per_atom": 5.4, "centre_eV": -2.53, "lower_mark_eV": -4.7, "upper_mark_eV": -0.4}, "I 5p": {"electrons_per_atom": 5.7, "centre_eV": -2.86, "lower_mark_eV": -3.6, "upper_mark_eV": -2.2}, "Br 4p": {"electrons_per_atom": 5.8, "centre_eV": -3.16, "lower_mark_eV": -3.6, "upper_mark_eV": -2.6}}, "shares_within_0.3_eV_of_the_valence_band_top_percent": {"Cu 3d": 52, "O 2p": 40, "Ra 6d": 4, "the rest": 3}, "shares_within_0.3_eV_of_the_conduction_band_bottom_percent": {"Ra 6d": 51, "O 2p": 10, "Cu 3d": 4, "I 5p": 2, "Br 4p": 1, "the rest": 33}, "shares_of_the_highest_filled_state_percent": {"Cu 3d": 49, "O 2p": 45, "Ra 6d": 3, "the rest": 3}, "shares_of_the_lowest_empty_state_percent": {"Cu 3d": 19, "O 2p": 7, "Ra 6d": 1, "the rest": 73}}, "structure": {"cell": {"a": 7.696, "b": 4.444, "c": 10.417, "beta": 104.47}, "sites": [["Ra", "2m", 0.2533, 0, 0.758], ["Ra", "2n", 0.2532, 0.5, 0.249], ["Cu", "1a", 0, 0, 0], ["Cu", "1e", 0.5, 0.5, 0], ["O", "2m", 0.0611, 0, 0.1771], ["O", "2n", 0.4411, 0.5, 0.8234], ["I", "1f", 0, 0.5, 0.5], ["Br", "1g", 0.5, 0, 0.5]], "relaxed_in": "r²SCAN+rVV10", "starting_structure": "a guess, made by putting other elements into another crystal's structure, with its cell estimated from like compounds, by learned potentials and a fit to DFT's volumes"}, "ground_state": {"method": "r²SCAN+rVV10", "program": "our DFT code", "energy_above_hull_meV_per_atom": 6, "magnetic_order": "none"}, "run_times": {"this_property": ["Our DFT code, r²SCAN+rVV10 single point with density of states, 2 runs (12 atoms, 72 k-points, 624-point k-mesh for the density of states): 47 to 58 s each on 16 vCPUs (Intel Xeon).", "Of these, the runs added for the analysis of the shells (methods run: r²SCAN+rVV10) used 15 vCPU-minutes.", "Of these, the runs added for the analysis of the band edges (methods run: r²SCAN+rVV10) used 13 vCPU-minutes.", "A calculation may also rest on runs that weren't added for it."]}}